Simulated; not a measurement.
{"formula": "Hf6ZnIn5", "space_group": "Cmmm", "property": "electric field gradients and quadrupole couplings", "method": {"name": "r²SCAN", "program": "dft", "known_error": "In our tests on 74 crystals, 83 quadrupole couplings of various elements lay typically 10% from the measured ones, and within 25% four times in five, though small ones can be far off."}, "notes": ["The gradients are for atoms at rest. Vzz is the tensor's principal value of largest size. A coupling is the size of eQVzz/h, for the isotope's tabulated quadrupole moment Q (Stone, IAEA, INDC(NDS)-0833, 2021). A site's number counts its element's sites in the structure's order.", "Spin–orbit coupling is left out, which can move the gradients at and beside Hf and In. In our tests it moved some heavy elements' by next to nothing, and Bi's in Bi₂Se₃ by over half."], "caution": "Some of these results are doubtful; see the notes after them.", "values": {"sites": {"Hf1": {"Vzz_1e21_V_per_m2": 14.7, "asymmetry": 0.04, "isotope": "177Hf", "quadrupole_coupling_size_MHz": 1199, "highest_NQR_line_MHz": 257}, "Hf2": {"Vzz_1e21_V_per_m2": 14.7, "asymmetry": 0.01, "isotope": "177Hf", "quadrupole_coupling_size_MHz": 1195, "highest_NQR_line_MHz": 256}, "Zn": {"Vzz_1e21_V_per_m2": -5.46, "asymmetry": 0.02, "isotope": "67Zn", "quadrupole_coupling_size_MHz": 16.1, "highest_NQR_line_MHz": 4.84}, "In1": {"Vzz_1e21_V_per_m2": -14.3, "asymmetry": 0.07, "Vzz_axis": "along c", "isotope": "115In", "quadrupole_coupling_size_MHz": 268, "highest_NQR_line_MHz": 44.6}, "In2": {"Vzz_1e21_V_per_m2": -13.5, "asymmetry": 0.05, "Vzz_axis": "along c", "isotope": "115In", "quadrupole_coupling_size_MHz": 252, "highest_NQR_line_MHz": 41.9}, "In3": {"Vzz_1e21_V_per_m2": -13.8, "asymmetry": 0.04, "Vzz_axis": "along c", "isotope": "115In", "quadrupole_coupling_size_MHz": 258, "highest_NQR_line_MHz": 42.9}}}, "structure": {"cell": {"a": 4.348, "b": 13.064, "c": 8.776}, "sites": [["Hf", "4k", 0, 0, 0.2425], ["Hf", "8n", 0, 0.3347, 0.2437], ["Zn", "2b", 0.5, 0, 0], ["In", "2c", 0.5, 0, 0.5], ["In", "4i", 0, 0.1623, 0], ["In", "4j", 0, 0.1667, 0.5]], "relaxed_in": "r²SCAN", "starting_structure": "a guess, made by putting other elements into a known structure and scaling its cell"}, "ground_state": {"method": "r²SCAN", "program": "dft", "energy_above_hull_meV_per_atom": 23, "magnetic_order": "none"}, "notes_on_the_results": {"notes": ["By Löwdin's projections, In1's p orbital along the axis of Vzz holds 0.99 electrons, and the two across it 0.72 each on average; In2's p orbital along the axis of Vzz holds 0.96 electrons, and the two across it 0.82 each on average; In3's p orbital along the axis of Vzz holds 0.96 electrons, and the two across it 0.72 each on average. These counts move charge from anions to cations, so they compare only between sites with like neighbours, and to about 0.03 electron. In our tests such counts followed large changes of a gradient, but not always those of about 10%.", "At Hf1, Hf2 and Zn, a coarser mesh of k-points may change the gradient by up to a quarter, or by 0.04 × 10²¹ V/m² where it is small."]}, "run_times": {"this_property": ["r²SCAN single point with electric field gradients, 2 runs (12 atoms): 20 s (400 k-points) and 23 s (750 k-points) on 16 vCPUs.", "r²SCAN single point (12 atoms, 400 k-points): 34 s on 16 vCPUs (Intel Xeon).", "Together these used 21 vCPU-minutes."]}}